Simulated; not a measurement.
{"formula": "NaZnP", "space_group": "P4/nmm", "property": "point defect", "of": {"defect": "Li on Zn's site"}, "method": {"name": "r²SCAN supercell at one k-point, searched from several starting structures in PBEsol, corrected for its size, and set against HSE06's band edges", "program": "VASP 6.6.1, with our DFT code for the band edges and the permittivity, and pydefect 0.10.1 for the correction", "known_error": "Twenty-four acceptors' levels were 0.26 eV from measured ones on average, and mostly too deep; formation energies were 0.5 eV off for Schottky and Frenkel pairs, nearly all in halides, and a like calculation of neutral oxygen vacancies was 0.8 eV off."}, "notes": ["Charges from +1 to −1 were calculated, in a supercell of 48 atoms whose images lie 10.6 Å apart. There, at one mean-value k-point, away from Γ, VASP relaxed eight defect structures with PBEsol, and then, with r²SCAN, the best at each charge that the defect held. A relaxation stops, often at its first step in the second functional, once it is predicted to gain under 4 meV more in the first or 8 meV in the second, and that gain is counted. One that runs out of steps may have up to 50 meV left. The size correction (after Kumagai and Oba) uses a static permittivity of 10.8 to 18.2 by axis.", "Only the nearest neighbours are listed, so longer bonds may be left out.", "The remaining notes are on the crystal's structure and ground state.", "A real form can lie above another if it is made at high pressure or temperature. DFT can also misrank two forms, as r²SCAN puts rutile above anatase, and hcp Co above bcc.", "The gap in r²SCAN is typically 20 to 30% too narrow, by our tests."], "caution": "Some of these results are doubtful; see the notes after them.", "structure": {"origin_choice": 2, "cell": {"a": 4.03, "c": 6.864}, "sites": [["Na", "2c", 0.25, 0.25, 0.3552], ["Zn", "2a", 0.75, 0.25, 0], ["P", "2c", 0.25, 0.25, 0.7886]], "relaxed_in": "r²SCAN", "starting_structure": "a calculated one from the Materials Project"}, "values": {"host_band_gap_eV": 1.77, "stable_charges": [0, -1], "transition_levels": [{"charges": "0/-1", "above_valence_band_eV": 0.04, "below_conduction_band_eV": 1.73, "kind": "shallow acceptor"}], "formation_energy_with_fermi_level_at_valence_band_top_eV": {"0": 0.23, "-1": 0.26}, "formation_energy_with_fermi_level_in_mid_gap_eV": -0.62, "growth_for_these_energies": {"favours_the_defect": "most", "chemical_potentials_from_elements_at_0_K_eV": {"Li": -0.89, "Zn": -0.56}, "in_equilibrium_with": ["solid Li₃P from the Materials Project", "solid Na₅P₄ (structure by analogy)", "solid Na₁₁Zn₂P₅ (structure by analogy)"]}}, "ground_state": {"method": "r²SCAN", "program": "our DFT code", "energy_above_hull_meV_per_atom": 21, "magnetic_order": "none"}, "notes_on_the_results": {"notes": ["Aligned by the mean electrostatic potential, HSE06's valence-band top lies 0.28 eV below r²SCAN's, and its conduction-band bottom 0.27 eV above r²SCAN's, whose gap is 1.21 eV with the supercell's settings. Unless it is said below, a deep level stays put while those edges move, so its depth changes by that edge's shift.", "The level (0/−1) is shallow: no deeper state of its hole was found by a search that began in PBEsol, and a hydrogen-like model with a calculated band mass of 0.64 free-electron masses binds it by roughly 0.038 eV.", "At a charge of −1, it has 4 P at 2.53 Å and 4 Zn at 2.78 Å, where Zn had 4 P at 2.48 Å and 4 Zn at 2.85 Å.", "With the Fermi level at the valence-band top, the formation energy is 1.21 eV at a charge of +1. By these runs that charge is never stable, and in a larger cell the defect may not keep it.", "With the Fermi level less than 1.50 eV below the conduction-band bottom its energy is below zero, so it would form until it had pushed the Fermi level back.", "The remaining notes are on the crystal's structure and ground state.", "The crystal lies 21 meV per atom above another structure of this formula, one built by analogy with a form of KZnP, in space group P6_3/mmc."]}, "run_times": {"this_property": ["Our DFT code, r²SCAN single point (6 atoms, 96 k-points): 4 s on 4 vCPUs (AMD EPYC).", "Our DFT code, HSE06 single point with band energies (6 atoms, 128 k-points, bands at 3 k-points): 28 s on 16 vCPUs (AMD EPYC).", "Our DFT code, r²SCAN single point with band energies (6 atoms, 245 k-points, bands at 4 k-points): 4 s on 4 vCPUs (AMD EPYC).", "Our DFT code, r²SCAN DFPT Γ-point phonons, permittivity and Born charges with their ground state (6 atoms, 192 k-points, 1,352-point k-mesh for the density and further k-points of its own for the field's response): 36 s on 16 vCPUs (Intel Xeon).", "pydefect, finite-size charge corrections, 7 runs: 2 to 3 s each on 4 vCPUs, summing to 19 s.", "Its runs, timed or not, include those on the perfect crystal, and any on an element, but not those behind its hull of competing phases."]}}